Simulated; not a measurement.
{"formula": "Ho3ReO7", "space_group": "C222_1", "property": "magnetic ground state among collinear orders", "method": {"name": "r²SCAN", "program": "our DFT code", "known_error": "On insulators without a U in our tests, it told rightly whether a magnet has a net moment or is an antiferromagnet in 124 of 135, missed measured ordered moments by 0.4 μB on average, and gave an order to 9 of 22 that really have none. Its competing phases and elements may have used one too. Put on one zero, their energies agreed within 0.13 meV per atom in nine of ten, but about one magnetic run in fifty ended in another state."}, "notes": ["The moments are spins alone, and a site's is that within a sphere whose radius is about 0.4 of its atom's shortest bond. That holds only a third to three quarters of a 4d or 5d ion's spin.", "A label such as O4 counts that element's sites, in the structure's order.", "Ho is calculated as trivalent, with its 4f electrons held in the core, so their moment and levels are left out. Its PAW file is pslibrary's, regenerated with an added f projector that was set by agreement with VASP."], "caution": "Some of these results are doubtful; see the notes after them.", "structure": {"cell": {"a": 7.448, "b": 10.408, "c": 7.343}, "sites": [["Ho", "4a", 0.04, 0, 0], ["Ho", "8c", 0.2315, 0.2679, 0.7575], ["Re", "4a", 0.5023, 0, 0], ["O", "4b", 0, 0.1303, 0.25], ["O", "4b", 0, 0.5754, 0.25], ["O", "4b", 0, 0.8634, 0.25], ["O", "8c", 0.1749, 0.3698, 0.0392], ["O", "8c", 0.2041, 0.3777, 0.4761]], "relaxed_in": "r²SCAN", "starting_structure": "a calculated one from the Materials Project"}, "values": {"magnetic_order_without_4f_moments": "antiferromagnetic", "kind_of_order_is_decided_in_this_method": true, "net_moment_without_4f_moments_μB_per_formula_unit": 0.0, "site_moments_without_4f_moments_μB": {"Re": [0.83, -0.83], "O4": [0.05, -0.05], "O5": [0.04, -0.04]}, "list_of_orders": [{"order": "the ground state's order (spins opposed in all of the Re–Re pairs at 3.67 Å, none at 6.40 Å, none at 7.34 Å and all at 7.36 Å)", "energy_meV_per_magnetic_atom": -33}, {"order": "spins opposed in all of the Re–Re pairs at 3.67 Å, half at 6.40 Å, none at 7.34 Å and half at 7.36 Å", "energy_meV_per_magnetic_atom": -31}, {"order": "spins opposed in all of the Re–Re pairs at 3.67 Å, all at 6.40 Å, none at 7.34 Å and none at 7.36 Å", "energy_meV_per_magnetic_atom": -29}, {"order": "spins opposed in half of the Re–Re pairs at 3.67 Å, none at 6.40 Å, all at 7.34 Å and half at 7.36 Å", "energy_meV_per_magnetic_atom": -18.9}, {"order": "parallel spins", "energy_meV_per_magnetic_atom": 0}]}, "ground_state": {"method": "r²SCAN", "program": "our DFT code", "energy_above_hull_meV_per_atom": 27}, "notes_on_the_results": {"notes": ["By their coarse meshes of k-points, the list's energies can be several meV off.", "Spins are opposed in all of the Re–Re pairs at 3.67 Å. The spins form alternating (001) layers, 3.7 Å apart.", "This is the lowest state found from 12 collinear starts. The list's distances and energies, per Re, are from rougher runs with fewer k-points, on the structure relaxed from parallel spins. With the two compared states relaxed and with the full k-points, this state lies 37 meV per Re below parallel spins. The list leaves out further states, from −17.8 up. In the list, the state at 0 is a metal.", "A further run with spin–orbit coupling gave no result, since in it the electrons did not reach self-consistency.", "Without a U, the gap in r²SCAN of a compound with moments on an open d shell can be several times too narrow.", "The ground state leaves out spin–orbit coupling, which is strong on Re, and can change or remove the moments, and with them the order and any gap."]}}